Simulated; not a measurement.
{"formula": "Hg2CdF8", "space_group": "P-1", "property": "relaxed structure and formation energy", "method": {"name": "r²SCAN+rVV10", "program": "dft", "known_error": "On layered crystals in our tests, it missed measured formation enthalpies by 0.08 eV per atom and volumes by 1.9% on average; but in 131 F-rich crystals, r²SCAN+rVV10, mostly without a U, made every volume smaller than the measured one, by 6% on average. Its competing phases and elements may have used any of our builds. Put on one zero, their energies agreed within 0.13 meV per atom in nine of ten, but about one magnetic run in fifty ended in another state."}, "notes": ["The values with spin–orbit coupling rest on a further run, with no atom moved and the spins started along c. All the others leave it out.", "The hull is built from a list of measured and predicted phases of these elements, in the same method. Most of those were relaxed by a learned potential and then loosely by DFT, which in a few left the potential's cell as it was.", "A label such as F1 counts that element's sites, in the structure's order.", "The formation energy is relative to solid Hg, hcp Cd and F₂ molecules.", "Our list of phases has no other structure of this formula, so none was compared.", "Its gap is called direct or indirect in the zone of the magnetic cell, which is twice as large as the crystal's primitive cell and folds its bands.", "r²SCAN+rVV10 can choose the wrong magnetic order, or give one to a crystal that really has none."], "caution": "Some of these results are doubtful; see the notes after them.", "structure": {"cell": {"a": 4.94, "b": 5.889, "c": 5.893, "alpha": 72.22, "beta": 78.49, "gamma": 79.47}, "sites": [["Hg", "2i", 0.2952, 0.3476, 0.3372], ["Cd", "1a", 0, 0, 0], ["F", "2i", 0.242, 0.6364, 0.0336], ["F", "2i", 0.25, 0.054, 0.638], ["F", "2i", 0.2338, 0.5771, 0.5516], ["F", "2i", 0.31, 0.1258, 0.1269]], "relaxed_in": "r²SCAN+rVV10", "before_relaxation": {"source": "a calculated one from the Alexandria database", "space_group": "P-1", "cell": {"a": 5.043, "b": 6.167, "c": 6.292, "alpha": 70.22, "beta": 87.78, "gamma": 89.73}, "sites": [["Hg", "2i", 0.2506, 0.3639, 0.3657], ["Cd", "1a", 0, 0, 0], ["F", "2i", 0.2253, 0.6651, 0.0819], ["F", "2i", 0.2264, 0.0731, 0.662], ["F", "2i", 0.2493, 0.572, 0.5739], ["F", "2i", 0.2871, 0.1622, 0.1575]]}}, "values": {"formation_energy_eV_per_atom": -1.591, "energy_above_hull_meV_per_atom": 55, "cohesive_energy_eV_per_atom": 2.49, "band_gap_eV": 0.57, "gap_is_direct": false, "least_direct_gap_eV": 0.74, "density_g_per_cm3": 6.97, "volume_Å3_per_atom": 14.42, "magnetic_order": "antiferromagnetic", "kind_of_order_is_decided_in_this_method": true, "net_moment_μB_per_formula_unit": 0.0, "formation_energy_with_spin_orbit_eV_per_atom": -1.598, "band_gap_with_spin_orbit_eV": 0.55, "dimensions_of_bonding": 2, "is_polar": false, "nearest_neighbours_Å": {"Hg–F": 2.04, "Cd–F": 2.16}, "neighbours": {"Hg": "6 F (4 at 2.04 to 2.08 and 2 at 2.55 to 2.68 Å) [HgF₄ square; 1 more F at 2.82 Å]", "Cd": "6 F (2 at 2.16, 2 at 2.20 and 2 at 2.23 Å) [CdF₆ octahedron, angles 79 to 101°]", "F1": "1 Hg at 2.08 Å and 1 Cd at 2.23 Å (Hg–F–Cd 130°)", "F2": "1 Hg at 2.07 Å and 1 Cd at 2.20 Å (Hg–F–Cd 134°)", "F3": "3 Hg (1 at 2.06, 1 at 2.55 and 1 at 2.68 Å)", "F4": "1 Hg at 2.04 Å and 1 Cd at 2.16 Å (Hg–F–Cd 134°)"}, "shortest_distances_of_other_pairs_Å": {"Hg–Hg": 3.66, "Hg–Cd": 3.87}, "lowest_mixture_of_other_formulas": [{"formula": "HgF4", "space_group": "P2_1/c", "share_of_atoms": 0.455, "formation_energy_eV_per_atom": -1.107, "structure_is_from": "our own calculations"}, {"formula": "CdF2", "space_group": "Fm-3m", "share_of_atoms": 0.273, "formation_energy_eV_per_atom": -2.529, "structure_is_from": "the Materials Project"}, {"formula": "HgF2", "space_group": "Pnma", "share_of_atoms": 0.273, "formation_energy_eV_per_atom": -1.662, "structure_is_from": "the Materials Project"}], "energy_above_that_mixture_meV_per_atom": 55}, "notes_on_the_results": {"notes": ["DFT reaches this structure both by itself and after a learned potential has taken the relaxation's first steps. No distortion of lower symmetry was looked for, except any that an order of spins or orbitals brings, so the crystal may be unstable against one.", "Through its 6 F, Hg shares edges with 2 Hg, and corners with 2 Hg (Hg–F–Hg 141°) and 3 Cd. Through its 6 F, Cd shares corners with 6 Hg.", "The strongest bonds, judged by their lengths, form layers, and the shortest contact between those is F–F at 2.63 Å.", "The HgF₂ in the mixture lies 8 meV per atom below a measured form, which is in space group Fm-3m (COD 1010580).", "At its size, the gap in r²SCAN+rVV10 is typically 20 to 40% too narrow, by our tests, and can be under half the real one."]}, "run_times": {"relaxation_and_ground_state": ["The learned potential PET-MAD, first guess at the structure, which DFT may not use (11 atoms): 12 s on 4 vCPUs (AMD EPYC).", "r²SCAN+rVV10 single point, 26 runs (spin-polarised): from 8 s (11 atoms, 64 k-points) to 30 s (11 atoms, 288 k-points) on 16 vCPUs (Intel Xeon), summing to 5.7 min.", "r²SCAN+rVV10 single point, 2 runs (11 atoms): 14 s (80 k-points, light settings) and 40 s (48 k-points, spin-polarised) on 4 vCPUs (Intel Xeon).", "r²SCAN+rVV10 relaxation, 9 runs: from 10 s (11 atoms, 64 k-points, spin-polarised, 2 steps) to 62 s (11 atoms, 280 k-points, spin-polarised, 2 steps) on 16 vCPUs, summing to 4.9 min.", "r²SCAN+rVV10 single point with band energies, 4 runs (22 atoms, spin-polarised): from 17 s (40 k-points, bands at 15 k-points) to 1.9 min (140 k-points, bands at 245 k-points) on 16 vCPUs (Intel Xeon), summing to 3.3 min.", "r²SCAN+rVV10+SOC single point with band energies (22 atoms, 40 k-points, bands at 15 k-points): 47 s on 16 vCPUs (Intel Xeon).", "Together these used 4.0 vCPU-hours."]}}